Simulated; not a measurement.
{"formula": "VTe3", "space_group": "P2_1/c", "property": "band gap", "method": {"name": "HSE06, without phonons or spin–orbit coupling", "program": "dft", "known_error": "In our tests on 44 magnetic insulators of 3d metals, HSE06 missed the measured gap, mostly an edge of absorption, by 0.7 eV on average, and was usually too wide."}, "notes": ["Whether the gap is direct is judged in the zone of the magnetic cell, which is twice as large as the crystal's primitive cell and folds its bands.", "HSE06 can open a false gap in a magnetic chalcogenide, pnictide or intermetallic compound of V, Cr, Fe, Co or Ni that is really a metal, or make a real gap far too wide: in one of our tests three times the measured one.", "HSE06 with spin–orbit coupling isn't set up here for magnets.", "Spin–orbit coupling, which is left out, may change this gap.", "The remaining notes are on the crystal's structure and ground state.", "r²SCAN+rVV10 can choose the wrong magnetic order, or give one to a crystal that really has none."], "caution": "The crystal's structure or ground state is in some doubt; see the notes after the results.", "structure": {"cell": {"a": 7.992, "b": 11.118, "c": 11.647, "beta": 117.95}, "sites": [["V", "4e", 0.0014, 0, 0.1619], ["V", "4e", 0.0151, 0.2424, 0.5051], ["Te", "4e", 0.1938, 0.6197, 0.2289], ["Te", "4e", 0.1977, 0.6206, 0.8966], ["Te", "4e", 0.2485, 0.5897, 0.5797], ["Te", "4e", 0.2756, 0.1692, 0.9341], ["Te", "4e", 0.2757, 0.1715, 0.245], ["Te", "4e", 0.2818, 0.0572, 0.5902]], "relaxed_in": "r²SCAN+rVV10", "starting_structure": "a guess, made by putting other elements into another crystal's structure, and relaxing or resizing it with learned potentials"}, "values": {"band_gap_eV": 0.89, "gap_type": "indirect, but nearly direct", "least_direct_gap_eV": 0.9, "band_gap_with_spin_orbit_eV": null}, "ground_state": {"method": "r²SCAN+rVV10", "program": "dft", "energy_above_hull_meV_per_atom": 55, "band_gap_eV": 0.46, "band_gap_with_spin_orbit_eV": 0.44, "magnetic_order": "antiferromagnetic"}, "notes_on_the_results": {"notes": ["The remaining notes are on the crystal's structure and ground state.", "In its magnetic order, a distortion shifts atoms by up to 0.01 Å, which is averaged out in the structure that is given."]}, "run_times": {"this_property": ["HSE06 single point with band energies, 2 runs (64 atoms, 3 k-points, bands at 3 k-points, spin-polarised): 8.2 to 8.9 min each on 32 vCPUs (Intel Xeon).", "PBEsol+U single point, 8 runs (64 atoms, 2 k-points, spin-polarised): 13 to 49 s each on 16 vCPUs, summing to 3.4 min.", "PBEsol+U search for the lowest filling of the orbitals (64 atoms, 2 k-points, spin-polarised, light settings): 36 min on 16 vCPUs (Intel Xeon).", "Together these used 20 vCPU-hours."]}}